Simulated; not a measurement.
{"formula": "SiP", "space_group": "Cmc2_1", "property": "effective masses", "method": {"name": "r²SCAN+rVV10 without spin–orbit coupling or phonons, as the bare bands' conductivity masses, averaged over each edge's carriers at 300 K", "program": "The DFT code and BoltzTraP2 26.3.1", "known_error": "In our tests against HSE06 with spin–orbit coupling, r²SCAN's mean masses were 8% off for the electrons of 12 semiconductors and 13% off for the holes of nine, which were mostly too light."}, "notes": ["The layers lie in the ab plane.", "A carrier's mass is the harmonic mean over directions.", "The distance to the next band is the least at one k-point, among the states within 0.1 eV of the edge.", "Coordinates of k are in the reciprocal axes of the conventional cell.", "The remaining notes are on the crystal's structure and ground state.", "The gap in r²SCAN+rVV10 is typically 20 to 30% too narrow, by our tests."], "values": {"electron_mass_mₑ": 0.52, "electron_masses_by_direction_mₑ": {"along b": 0.41, "along a": 0.44, "along c": 0.96}, "electron_mass_within_layers_mₑ": 0.42, "electron_density_of_states_mass_mₑ": 1.3, "effective_density_of_conduction_states_at_300_K_per_cm3": 3.7e+19, "conduction_bottom_at": "near k = (0.36, 0.93, 0)", "distance_to_the_next_conduction_band_eV": 0.01, "hole_mass_mₑ": 1.2, "hole_masses_by_direction_mₑ": {"along c": 0.71, "along a": 1.5, "along b": 2.0}, "hole_mass_within_layers_mₑ": 1.7, "hole_density_of_states_mass_mₑ": 1.6, "effective_density_of_valence_states_at_300_K_per_cm3": 5e+19, "valence_top_at": "near k = (0.07, 0.11, 0)", "distance_to_the_next_valence_band_eV": 0.24}, "structure": {"cell": {"a": 3.518, "b": 20.508, "c": 13.827}, "sites": [["Si", "4a", 0, 0.0599, 0], ["Si", "4a", 0, 0.1707, 0.0416], ["Si", "4a", 0, 0.2021, 0.6129], ["Si", "4a", 0, 0.205, 0.4438], ["Si", "4a", 0, 0.4326, 0.9288], ["Si", "4a", 0, 0.4356, 0.0981], ["P", "4a", 0, 0.0004, 0.6401], ["P", "4a", 0, 0.1138, 0.3521], ["P", "4a", 0, 0.2311, 0.9018], ["P", "4a", 0, 0.3106, 0.6423], ["P", "4a", 0, 0.3444, 0.1897], ["P", "4a", 0, 0.4589, 0.3993]], "relaxed_in": "r²SCAN+rVV10", "starting_structure": "a measured one from the Crystallography Open Database"}, "ground_state": {"method": "r²SCAN+rVV10", "program": "dft", "energy_above_hull_meV_per_atom": 0, "magnetic_order": "none"}, "run_times": {"this_property": ["r²SCAN+rVV10 single point with band energies, 6 runs (24 atoms, 20 k-points): from 12 s (bands at 32 k-points) to 2.3 min (bands at 320 k-points) on 16 vCPUs, summing to 11 min.", "r²SCAN+rVV10 single point with band energies (24 atoms, 20 k-points, bands at 2 k-points): 30 s on 4 vCPUs (AMD EPYC).", "BoltzTraP2, band interpolation and Boltzmann transport (24 atoms, 6 bands, 693 irreducible k-points): 14 s on 4 vCPUs (Intel Xeon).", "Together these used 3.0 vCPU-hours."]}}